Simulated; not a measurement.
{"formula": "Ba5Bi2O10", "space_group": "Cc", "property": "point defect", "of": {"defect": "interstitial H"}, "method": {"name": "DD-RSH-CAM supercell at one k-point, with the atoms held where r²SCAN left them after a search in PBEsol, and corrected for its size", "program": "VASP 6.6.1, with our DFT code for the band gap and the permittivities, and pydefect 0.10.1 for the correction"}, "notes": ["Charges from +1 to −1 were calculated, in a supercell of 102 atoms whose images lie 10.8 Å apart. There, at one mean-value k-point, away from Γ, VASP relaxed eleven defect structures with PBEsol, and then, with r²SCAN, the best at each charge that the defect held. A relaxation stops, often at its first step in the second functional, once it is predicted to gain under 4 meV more in the first or 8 meV in the second, and that gain is counted. One that runs out of steps may have up to 50 meV left. The size correction (after Kumagai and Oba) uses a static permittivity of 18 to 23 by axis.", "Only its likeliest places were calculated, so a lower one may have been missed. Only the nearest neighbours are listed, so longer bonds may be left out.", "In our tests on nine oxides of Zn, Cd or main-group metals, DD-RSH-CAM's gap was always wider than the measured one, by 0.7 eV on average. So this gap may be too wide, and levels may lie nearer one edge or both than is given.", "The remaining notes are on the crystal's structure and ground state.", "The gap in r²SCAN is typically 20 to 30% too narrow, by our tests."], "caution": "Some of these results are doubtful; see the notes after them.", "structure": {"cell": {"a": 6.254, "b": 10.869, "c": 18.474, "beta": 88.55}, "sites": [["Ba", "4a", 0, 0.0088, 0], ["Ba", "4a", 0.0223, 0.0145, 0.7442], ["Ba", "4a", 0.0226, 0.3175, 0.8951], ["Ba", "4a", 0.0475, 0.3409, 0.3507], ["Ba", "4a", 0.505, 0.1685, 0.6235], ["Bi", "4a", 0.0241, 0.3473, 0.7042], ["Bi", "4a", 0.4951, 0.1716, 0.0416], ["O", "4a", 0.0899, 0.4811, 0.2439], ["O", "4a", 0.182, 0.2136, 0.4779], ["O", "4a", 0.2532, 0.3829, 0.6112], ["O", "4a", 0.2119, 0.2353, 0.0032], ["O", "4a", 0.2562, 0.2541, 0.7586], ["O", "4a", 0.2699, 0.1843, 0.2745], ["O", "4a", 0.3157, 0.067, 0.1256], ["O", "4a", 0.4463, 0.4184, 0.3729], ["O", "4a", 0.5182, 0.0174, 0.9781], ["O", "4a", 0.4655, 0.3077, 0.132]], "relaxed_in": "r²SCAN", "starting_structure": "a guess, made by putting other elements into another crystal's structure, and relaxing or resizing it with learned potentials"}, "values": {"host_band_gap_eV": 4.07, "stable_charges": null, "transition_levels": [{"charges": "+1/-1", "above_valence_band_eV": null, "below_conduction_band_eV": null}]}, "ground_state": {"method": "r²SCAN", "program": "our DFT code", "energy_above_hull_meV_per_atom": 5, "magnetic_order": "none"}, "notes_on_the_results": {"notes": ["VASP then ran DD-RSH-CAM on three of the defect's structures and on the perfect cell, with the atoms held. Those are the states that were stable in r²SCAN or might become so, and the hybrid hasn't tested any other charge. The valence-band top is the perfect cell's highest level, moved by r²SCAN's step from its k-point to the true top, and the gap of 4.1 eV is DD-RSH-CAM's by our DFT code. These values leave out spin–orbit coupling, which widens the ground state's gap by 0.02 eV. DD-RSH-CAM's share of exact exchange falls from 100% at short range to 24% at long range, which is the inverse of the crystal's electronic permittivity, and is half way between at 0.4 Å.", "As the Fermi level rises through the gap, the defect's charge seems to go from +1 to −1. (+1/−1) isn't settled: at a charge of 0, the search for a trapped electron found only one that has at most a quarter of its orbital on any one atom, and whose depth this method can't give. Such a carrier can still be a small polaron that one atom shares with its neighbours. By r²SCAN or r²SCAN+rVV10, with the self-interaction taken out, most that we examined had over two thirds of their orbital on seven atoms. Whatever that state's energy, the charges +1 and −1 cross 2.85 eV above the valence-band top and 1.22 eV below the conduction-band bottom, so the donor level is at least that deep. The charge of −1 may not be stable at all, since the state at a charge of 0 may lie lower.", "Counting from the valence-band top, the study from r²SCAN's energies, in HSE06's gap of 2.8 eV, has (+1/−1) unsettled at 2.09 eV.", "At a charge of +1, it has 1 O at 0.99 Å. At a charge of −1, it has 1 O at 0.99 Å.", "At a charge of −1, DD-RSH-CAM leaves a force of 0.7 eV/Å, net of any in the perfect cell, on an atom, so that state might gain up to some tenths of an eV by relaxing.", "In r²SCAN the lowest state at a charge of −1 came from the proton's own structure, and lies 0.58 eV below the best from the other starting structures. From +1 to that state the H stays bonded to O, and one Bi–O bond lengthens from 2.21 to 2.78 Å.", "The remaining notes are on the crystal's structure and ground state.", "The crystal's relaxation moved far from the starting structure."], "on_the_method": {"known_error": "This sort of defect wasn't checked systematically, but donors' levels deeper than 0.1 eV were 0.4 eV from measured ones on average, and anion vacancies' 0.2 eV."}}, "run_times": {"this_property": ["Our DFT code, r²SCAN DFPT permittivity and Born charges with their ground state (34 atoms, 30 k-points, further k-points of its own for the field's response): 73 s on 16 vCPUs (AMD EPYC).", "Our DFT code, RPA@r²SCAN dielectric matrix at one q-point with its ground state (34 atoms, 3 k-points, 2,619 empty bands, 100 eV screening cutoff): 7.6 min on 16 vCPUs (Intel Xeon).", "Our DFT code, DD-RSH-CAM single point (34 atoms, 16 k-points): 3.1 min on 32 vCPUs (Intel Xeon).", "Our DFT code, DD-RSH-CAM's screened stand-in single point with band energies (34 atoms, 16 k-points, bands at 1 k-point): 3.4 min on 32 vCPUs (Intel Xeon).", "Our DFT code, r²SCAN single point (34 atoms, 16 k-points): 43 s on 4 vCPUs (Intel Xeon).", "Our DFT code, HSE06 single point with band energies (34 atoms, 16 k-points, bands at 1 k-point): 4.3 min on 32 vCPUs (Intel Xeon).", "Our DFT code, r²SCAN single point with band energies (34 atoms, 30 k-points, bands at 4 k-points): 26 s on 16 vCPUs (Intel Xeon).", "Our DFT code, r²SCAN DFPT Γ-point phonons, permittivity and Born charges with their ground state (34 atoms, 30 k-points, further k-points of its own for the field's response): 3.1 min on 16 vCPUs (AMD EPYC).", "pydefect, finite-size charge corrections, 19 runs: 2 to 5 s each on 4 vCPUs, summing to 66 s.", "Its runs, timed or not, include those on the perfect crystal, and the semilocal search for the defect's structures."]}}